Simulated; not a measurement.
{"formula": "Ag3Sc(PO4)2", "space_group": "C2/m", "property": "Seebeck coefficient against doping and temperature", "of": {"carriers": "holes"}, "method": {"name": "Boltzmann equation at a constant relaxation time, on HSE06's bands with spin–orbit coupling, as our own script fitted them to its levels and r²SCAN's", "program": "The DFT code and BoltzTraP2 26.3.1", "known_error": "In our only tests with gaps over 1 eV in r²SCAN, on three oxides and TiCoSb, whose gaps reach 2.2 eV, it fell short of all 14 measured coefficients, typically by a third."}, "notes": ["BoltzTraP2 interpolated the bands from 164 k-points that symmetry leaves distinct, and misses further points near the edges by about 1 meV.", "Each mass is that of one parabolic band with as many holes and the same conductivity or Seebeck coefficient.", "The values without an axis are for grains of all orientations side by side. In so low a symmetry the axes are the conductivity's principal ones, which are found anew at each doping and temperature.", "While one sign of carrier conducts, the coefficient depends on how the relaxation time changes with energy, and not on its length. The second set of values has scattering in proportion to the density of states, which in doped crystals missed measurements by more, nearly always falling short, and sometimes had the wrong sign.", "Doping only moves the Fermi level in the static crystal's bands, which is crude at 10²¹ per cm³. Phonon drag and polarons are left out, and whether the crystal can be so doped or so heated isn't calculated.", "The remaining notes are on the crystal's structure and ground state.", "r²SCAN puts Cu's and Ag's filled d levels too high, so such a compound's gap is typically 0.8 to 1.5 eV too narrow, and can close."], "caution": "Some of these results are doubtful; see the notes after them.", "values": {"net_doping_per_cm3": [1e+18, 1e+19, 1e+20, 1e+21], "seebeck_coefficient_microvolt_per_K": {"300 K": [776, 578, 379, 181], "600 K": [807, 608, 409, 207], "900 K": [814, 615, 416, 212]}, "seebeck_coefficient_with_scattering_by_density_of_states_microvolt_per_K": {"300 K": [757, 559, 361, 173], "600 K": [827, 628, 430, 233], "900 K": [843, 645, 446, 246]}, "seebeck_coefficient_by_axis_microvolt_per_K": {"best conducting": {"300 K": [780, 581, 383, 184], "600 K": [806, 608, 409, 206], "900 K": [812, 614, 414, 210]}, "second": {"300 K": [747, 549, 350, 190], "600 K": [820, 622, 424, 222], "900 K": [828, 630, 431, 229]}, "third": {"300 K": [781, 583, 385, 152], "600 K": [790, 592, 393, 192], "900 K": [805, 607, 408, 206]}}, "conductivity_over_relaxation_time_1e18_per_ohm_m_s": {"300 K": [0.0047, 0.047, 0.47, 4.3], "600 K": [0.0033, 0.032, 0.32, 3.0], "900 K": [0.0025, 0.025, 0.25, 2.3]}, "conductivity_over_relaxation_time_by_axis_1e18_per_ohm_m_s": {"best conducting": {"300 K": [0.011, 0.11, 1.1, 10], "600 K": [0.0077, 0.077, 0.76, 7.1], "900 K": [0.0058, 0.058, 0.58, 5.4]}, "second": {"300 K": [0.0016, 0.016, 0.16, 1.4], "600 K": [0.0012, 0.012, 0.12, 1.1], "900 K": [0.00095, 0.0095, 0.095, 0.91]}, "third": {"300 K": [0.0016, 0.016, 0.15, 1.3], "600 K": [0.00092, 0.0092, 0.091, 0.82], "900 K": [0.00066, 0.0066, 0.066, 0.6]}}, "fermi_level_below_the_valence_band_top_eV": {"300 K": [-0.18, -0.12, -0.06, 0.0], "600 K": [-0.41, -0.29, -0.17, -0.04], "900 K": [-0.64, -0.47, -0.29, -0.1]}, "conductivity_mass_in_electron_masses": {"300 K": [6.0, 6.0, 6.0, 6.5], "600 K": [8.7, 8.7, 8.7, 9.3], "900 K": [11, 11, 11, 12]}, "seebeck_mass_in_electron_masses": {"300 K": [8.9, 8.9, 8.9, 8.1], "600 K": [5.7, 5.7, 5.6, 5.1], "900 K": [4.0, 4.0, 3.9, 3.6]}, "highest_power_factor_over_relaxation_time_1e10_W_per_m_K2_s": {"300 K": 14, "600 K": 13, "900 K": 10}, "doping_at_that_power_factor_per_cm3": {"300 K": 9e+20, "600 K": 1e+21, "900 K": 1e+21}, "seebeck_coefficient_at_that_power_factor_microvolt_per_K": {"300 K": 191, "600 K": 207, "900 K": 212}, "gap_of_these_bands_eV": 3.29}, "structure": {"cell": {"a": 8.801, "b": 5.48, "c": 7.385, "beta": 96.54}, "sites": [["Ag", "2a", 0, 0, 0], ["Ag", "4i", 0.3621, 0, 0.8425], ["Sc", "2c", 0, 0, 0.5], ["P", "4i", 0.3312, 0, 0.2879], ["O", "4i", 0.2209, 0, 0.4317], ["O", "4i", 0.2422, 0, 0.095], ["O", "8j", 0.0632, 0.2728, 0.6958]], "relaxed_in": "r²SCAN", "starting_structure": "a calculated one, made by putting other elements into a structure from the Materials Project or the Crystallography Open Database and relaxing it with the learned potential PET-OMat"}, "ground_state": {"method": "r²SCAN", "program": "dft", "energy_above_hull_meV_per_atom": 17, "magnetic_order": "none"}, "notes_on_the_results": {"notes": ["The holes are so heavy that they may hop rather than move in bands, which the calculation assumes.", "The bands are r²SCAN's, corrected by a fit to HSE06's own levels at 41 k-points. Near the edges the fit misses a point that is left out of it by about 2 meV, on average.", "The bands have a gap of 3.29 eV, against a gap of 2.12 eV in r²SCAN with spin–orbit coupling.", "Within 0.3 eV of their top, the valence bands have maxima at the zone-boundary point k = (0.5, 0.5, −0.5) (one valley) and at the zone-boundary point k = (0, 0, 0.5) (one valley, 0.03 eV lower). Here k is in the reciprocal axes of the conventional cell. Valleys with a barrier of under 15 meV between them count as one.", "The highest power factor is sought among the dopings of 10¹⁷ to 10²¹ per cm³ that give the coefficient the carriers' own sign, and leave the Fermi level within 0.5 eV of the gap. At 600 and 900 K it is still rising at one of those limits."]}, "run_times": {"this_property": ["r²SCAN+SOC single point with band energies, 5 runs (14 atoms, 63 k-points): from 9 s (bands at 11 k-points) to 19 s (bands at 117 k-points) on 16 vCPUs (AMD EPYC), summing to 69 s.", "Gaussian-process model of a hybrid's correction to the bands, 3 runs: 1 to 2 s each on 4 vCPUs (AMD EPYC), summing to 4 s.", "HSE06+SOC single point with band energies, 2 runs (14 atoms, 24 k-points, light settings): 75 s (bands at 12 k-points) and 83 s (bands at 18 k-points) on 16 vCPUs (AMD EPYC).", "BoltzTraP2, band interpolation and Boltzmann transport (14 atoms, 8 bands, 164 irreducible k-points): 5 s on 4 vCPUs (AMD EPYC).", "BoltzTraP2, band interpolation and search for valleys (14 atoms, 8 bands, 164 irreducible k-points): 2 s on 4 vCPUs (AMD EPYC).", "Together these used 61 vCPU-minutes."]}}